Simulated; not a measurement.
{"formula": "BiCu2O4", "space_group": "I4_1/a", "property": "surface energy and band edges", "of": {"face": "(2 1 1)", "terminations": ["O, with BiO at 0.35 Å beneath it as cut", "Cu, with O at 0.58 Å beneath it as cut"]}, "method": {"name": "r²SCAN on a slab, with HSE06 for the band edges that are marked so", "program": "dft", "known_error": "Magnets with a gap are untested, and on ten faces of other crystals ionisation energies were on average 0.8 eV too low in r²SCAN and 0.4 eV off in HSE06, and up to 1.7 and 1.1 too low."}, "notes": ["Those differ slightly, which adds to the error of any difference between the runs, and can by itself fail a check.", "The slab was started in the crystal's magnetic order, and no other was tried at the face.", "The band edges given are the crystal's own.", "The surface stress is rough: in our test on one face of a metal, it went from 0.8 to 1.9 N/m with the mesh and the thickness.", "The moments are sizes, for each element's outermost atoms, however deep those lie. Each is within a sphere whose radius is about 0.4 of its atom's shortest bond, so a change in that bond at the face changes the value by that alone.", "The cut breaks 9.1 Bi–O (2.45 to 2.48 Å) and 6.1 Cu–O (1.84 to 1.85 Å) bonds per nm², for the two new faces together.", "The slab's two sides differ, so its energy and stress are their means, and any pair of numbers is in the order of the terminations.", "The slab's atoms weren't shaken in DFT, so any distortion that orders the orbitals at the face may have been missed. In our tests with a U on six faces whose ions have a choice of orbitals, shaking lowered two surface energies, by 12 and 23%.", "The slab is bare and stoichiometric. A learned potential (PET-OMat) chose its cut and starting positions, from which r²SCAN relaxed it, with its middle held. A reconstruction may have been missed.", "The remaining notes are on the crystal's structure and ground state.", "r²SCAN can choose the wrong magnetic order, or give one to a crystal that really has none."], "caution": "Some of these results are doubtful; see the notes after them.", "structure": {"origin_choice": 2, "cell": {"a": 5.781, "c": 9.705}, "sites": [["Bi", "4a", 0, 0.25, 0.125], ["Cu", "8d", 0, 0, 0.5], ["O", "16f", 0.1434, 0.0293, 0.3254]], "relaxed_in": "r²SCAN", "starting_structure": "a calculated one, made by putting other elements into a structure from the Materials Project or the Crystallography Open Database and relaxing it with the learned potential PET-OMat", "slab": {"atoms": 112, "thickness_A": 19.7, "surface_cell": {"a": 6.38, "b": 10.45, "gamma": 99.5}}}, "values": {"mean_surface_energy_J_per_m2": 0.83, "ionisation_energy_eV": [5.48, 5.43], "electron_affinity_eV": [5.19, 5.15], "ionisation_energy_hse06_eV": [6.54, 5.98], "electron_affinity_hse06_eV": [5.06, 4.5], "work_function_eV": [5.35, 5.31], "mean_tensile_surface_stress_averaged_over_directions_N_per_m": 1.9, "outer_atoms_move_out_from_slab_middle_A": [{"O": -0.27}, {"Cu": -0.61}], "moment_within_spheres_of_topmost_atoms_μB": [{"Cu": {"least": 0.01, "greatest": 0.53}}, {"Cu": 0.01}], "their_moment_within_spheres_in_the_crystal_μB": [{"Cu": {"least": 0.01, "greatest": 0.55}}, {"Cu": 0.01}]}, "ground_state": {"method": "r²SCAN", "program": "dft", "energy_above_hull_meV_per_atom": 0, "magnetic_order": "antiferromagnetic"}, "notes_on_the_results": {"notes": ["The slab has no gap. That may be because its faces have states of their own or charge passes between them, but also because its d or f electrons have filled other orbitals than in the crystal, so all its values are doubtful.", "HSE06 was run on a mesh that is coarse for a slab with no gap, so its band edges are less sure.", "HSE06 changes the step in potential across the face by 0.4 eV, far more than usual, so its band edges are less sure.", "The values leave out spin–orbit coupling, which takes the crystal's gap from 0.28 to 0.26 eV, and can move both band edges.", "Another cut of this face gives 0.83 J/m², as the mean of its two sides.", "The remaining notes are on the crystal's structure and ground state.", "In its magnetic order, a distortion strains the crystal by up to 1.6% and shifts atoms by up to 0.05 Å, which is averaged out in the structure that is given.", "Without a U, the gap in r²SCAN of a compound with moments on an open d shell can be several times too narrow."]}, "run_times": {"this_property": ["The learned potential PET-OMat, first guess at the structure, which DFT may not use (14 atoms): 9 s on 4 vCPUs (AMD EPYC).", "The learned potential PET-OMat, screening and relaxations of candidate slabs, 3 runs (at most 96 atoms): from 95 s (1 face) to 3.7 min (12 faces) on 16 vCPUs, summing to 7.2 min.", "r²SCAN single point, 23 runs (spin-polarised): from 16 s (14 atoms, 175 k-points) to 16 min (140 atoms, 15 k-points, cell with vacuum) on 16 vCPUs (AMD EPYC), summing to 73 min.", "r²SCAN single point, 9 runs (spin-polarised, cell with vacuum): from 5.1 min (70 atoms, 54 k-points) to 49 min (140 atoms, 54 k-points) on 32 vCPUs, summing to 2.1 h.", "r²SCAN relaxation in a fixed cell, 14 runs (spin-polarised, cell with vacuum): from 1.7 min (42 atoms, 16 k-points, 6 steps) to 21 min (112 atoms, 24 k-points, 7 steps) on 16 vCPUs (AMD EPYC), summing to 1.7 h.", "HSE06 single point with band energies (14 atoms, 48 k-points, bands at 5 k-points, spin-polarised): 47 s on 16 vCPUs (AMD EPYC).", "r²SCAN single point with band energies (14 atoms, 48 k-points, bands at 1 k-point, spin-polarised): 17 s on 4 vCPUs (AMD EPYC).", "r²SCAN single point with band energies, 3 runs (spin-polarised): from 12 s (14 atoms, 5×5×5 k-mesh, bands at 1 k-point) to 16 min (140 atoms, 15 k-points, bands at 17 k-points, cell with vacuum) on 16 vCPUs (AMD EPYC), summing to 22 min.", "HSE06 single point, 2 runs (70 atoms, 8 k-points, spin-polarised, cell with vacuum): 2.2 to 4.8 h each on 32 vCPUs (AMD EPYC).", "HSE06 single point (42 atoms, 9 k-points, spin-polarised, cell with vacuum): 40 min on 16 vCPUs (AMD EPYC).", "r²SCAN single point, 3 runs (spin-polarised, cell with vacuum): from 3.4 min (42 atoms, 25 k-points) to 51 min (112 atoms, 15 k-points) on 16 vCPUs (AMD EPYC), summing to 58 min.", "r²SCAN single point, 2 runs (spin-polarised, cell with vacuum): 22 min (70 atoms, 54 k-points) and 22 min (140 atoms, 12 k-points) on 32 vCPUs (AMD EPYC).", "HSE06 single point, with its SCF unconverged (70 atoms, 8 k-points, spin-polarised, cell with vacuum): 17 min on 32 vCPUs (AMD EPYC).", "r²SCAN relaxation in a fixed cell (140 atoms, 12 k-points, spin-polarised, cell with vacuum, 8 steps): 7.9 h on 16 vCPUs (AMD EPYC).", "HSE06 single point, unfinished, 2 runs (84 atoms, spin-polarised, cell with vacuum): 5.0 h (6 k-points) and 5.0 h (4 k-points) on 32 vCPUs (AMD EPYC).", "HSE06 single point, unfinished (42 atoms, 16 k-points, spin-polarised, cell with vacuum): 5.0 h on 16 vCPUs (AMD EPYC).", "r²SCAN single point with band energies (140 atoms, 12 k-points, bands at 17 k-points, spin-polarised, cell with vacuum): 53 min on 32 vCPUs (AMD EPYC).", "Together these used 959 vCPU-hours.", "These runs were for 6 cuts of its faces together."]}}